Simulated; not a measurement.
{"formula": "YbPO4", "space_group": "I4_1/amd", "property": "a calculation that gave no result", "of": "the phonon spectrum, its stability, and the vibrational entropy and zero-point energy", "method": {"name": "harmonic phonons, starting from the crystal as relaxed in r²SCAN", "program": "dft", "settings": {"functional": "PBEsol"}, "in_general": "Force constants come from frozen waves, after relaxing the crystal again if the functional is another, and the LO–TO splitting from Born charges. Anharmonicity is left out, so a structure that heat keeps stable can have imaginary modes. Soft modes depend strongly on the cell, and therefore on the functional. Nine in ten simple crystals' entropies lie within 6% of measured ones (76 tests; CRC Handbook; Robie and Hemingway, 1995). The DFT code gives the forces and Born charges. Our own scripts find the force constants and frequencies at the calculated wavevectors. phonopy interpolates between them, and the scripts sum over its modes."}, "notes": ["Its times may leave out other runs that it had begun."], "structure": {"origin_choice": 2, "cell": {"a": 6.823, "c": 5.974}, "sites": [["Yb", "4a", 0, 0.75, 0.125], ["P", "4b", 0, 0.25, 0.375], ["O", "16h", 0, 0.0738, 0.2138]], "relaxed_in": "r²SCAN", "starting_structure": "a measured one from the Crystallography Open Database"}, "notes_on_the_results": {"notes": ["It was stopped before it finished."]}, "run_times": {"this_calculation": ["PBEsol single point (24 atoms, 32 k-points, spin-polarised): 45 s on 4 vCPUs (AMD EPYC).", "PBEsol single point, 2 runs (24 atoms, spin-polarised): 70 s (360 k-points) and 1.9 min (384 k-points) on 16 vCPUs (AMD EPYC).", "PBEsol single point, 17 runs (24 atoms, 384 k-points, spin-polarised): 8.0 to 43 min each on 32 vCPUs, summing to 4.8 h.", "PBEsol relaxation (24 atoms, 128 k-points, spin-polarised, 7 steps): 2.1 min on 16 vCPUs (AMD EPYC).", "PBEsol single point, with its SCF unconverged, 154 runs (spin-polarised): from 6.1 min (24 atoms, 384 k-points) to 90 min (48 atoms, 192 k-points) on 16 vCPUs, summing to 65 h.", "Together these used 1190 vCPU-hours."]}}